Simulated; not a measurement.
{"formula": "Ti6Co5Ir", "space_group": "Immm", "property": "magnetocrystalline anisotropy and orbital moments", "method": {"name": "r²SCAN with spin–orbit coupling, in the projected form, by second variation, summed by tetrahedra", "program": "dft", "known_error": "On 20 ferromagnetic metals in our tests, given their measured structures and orders, it had the measured easy direction for 16 and the anisotropy constant within a factor of two for 10, but another order can reverse its sign. r²SCAN has no unique form for spins that can tilt. On 60 random magnets with small cells, in the DFT code but with smearing, older PAW data and coarser k-meshes, the spin–orbit part in its multicollinear form, which we trust less, differed from the projected form's by a median of 21%, and had the other sign for 6. In the projected form, second variation came within 10% of self-consistent runs for 56 of the 58 of those that had both."}, "notes": ["The anisotropy field is 2K/M, the magnetic hardness is √(K/μ₀M²), and the bound on the energy product is for a coercivity as large as that field.", "With so heavy an element, second variation can be a third off a self-consistent result.", "The anisotropy is for 0 K, and includes the dipolar energy. We haven't tested the orbital moments against measurements.", "An element's sites are numbered as they come in the structure.", "The remaining notes are on the crystal's structure and ground state.", "r²SCAN can give a metal moments that are too large, or that the real one lacks, and can choose the wrong order."], "structure": {"cell": {"a": 4.259, "b": 6.017, "c": 12.788}, "sites": [["Ti", "4g", 0, 0.2435, 0], ["Ti", "8l", 0, 0.2531, 0.3306], ["Co", "2b", 0, 0.5, 0.5], ["Co", "4i", 0, 0, 0.1659], ["Co", "4j", 0.5, 0, 0.3347], ["Ir", "2c", 0.5, 0.5, 0]], "relaxed_in": "r²SCAN", "starting_structure": "a calculated one from the Alexandria database"}, "values": {"anisotropy_constant_MJ_per_m3": 0.16, "anisotropy_energy_meV_per_magnetic_atom": 0.032, "easy_axis": "c", "hard_axis": "b", "direction_is_clear_of_the_k_point_error": true, "anisotropy_field_T": 1.0, "magnetic_hardness_parameter": 1.18, "bound_on_the_energy_product_kJ_per_m3": 28, "spin_magnetisation_T": 0.38, "orbital_moments_μB": {"spins along c": {"Ti1": -0.033, "Ti2": -0.012, "Co1": 0.041, "Co2": 0.045, "Co3": 0.042, "Ir": 0.022}, "spins along a": {"Ti1": -0.011, "Ti2": -0.021, "Co1": 0.039, "Co2": 0.046, "Co3": 0.043, "Ir": 0.022}}}, "ground_state": {"method": "r²SCAN", "program": "dft", "energy_above_hull_meV_per_atom": 0, "magnetic_order": "ferromagnetic"}, "notes_on_the_results": {"notes": ["Spin–orbit coupling is added to the collinear state by second variation. In r²SCAN the spin moments within atomic spheres are Ti1 −0.16, Ti2 −0.19, Co1 1.47, Co2 1.47, Co3 1.49, Ir 0.16 μB.", "The easiest direction is c. Spins along a cost 0.0321 meV per magnetic atom more, and along b, the hardest, 0.0941. The barrier between the first two is K = 0.157 MJ/m³, to within about 0.053 from the k-points and how they are summed.", "In meV per magnetic atom, the energy along a less that along c is made of +0.0303 from spin–orbit coupling in second variation with smearing, +0.0019 from removing the smearing and −0.0002 from the dipolar fields between the atoms (without a sample's shape). Half the change in each element's spin–orbit energy is Ti +0.0056, Co −0.0101, Ir +0.0304. That splits what two elements cause together equally between them, and would add up to the first part if second order were exact.", "Orbital moments are means over a site's atoms, projected on orthogonalised (Löwdin) atomic orbitals, in second variation, and positive where parallel to the atom's spin.", "The dipolar part is summed over the spin density of the run without spin–orbit coupling. It leaves out each atom's field on itself, taking an atom to be all the points that lie nearest to it. With touching spheres as the atoms, it would be −0.0001 meV per magnetic atom, in place of −0.0002.", "In its projected form, r²SCAN sees the spin density only along the direction that is being tested, so a tilt of the spins away from that direction has no exchange field.", "The finest k-mesh has 6,561 points. The directions' energies are summed on it by tetrahedra, which have no smearing but converge more slowly with the k-mesh. The density, the spin and orbital moments and the elements' shares have a Gaussian smearing of 0.1 eV. The PAW data and the cutoff, of 627 eV, are the defaults of the DFT code."]}, "run_times": {"this_property": ["r²SCAN single point (12 atoms, 243 k-points, spin-polarised): 18 s on 8 vCPUs (Intel Xeon).", "NumPy and SciPy, dipolar sum over the spin density: 4 s on 8 vCPUs (Intel Xeon).", "r²SCAN single point with force-theorem magnetic anisotropy, continued from the converged state, 2 runs (12 atoms, 243 k-points, spin-polarised): 2.8 min (1,944-point k-mesh for the non-self-consistent bands) and 6.1 min (6,561-point k-mesh for the non-self-consistent bands) on 8 vCPUs (Intel Xeon).", "Together these used 74 vCPU-minutes."]}}